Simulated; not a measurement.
{"formula": "TaMnCo", "space_group": "Imma", "property": "plasma frequency and Fermi velocity", "method": {"name": "r²SCAN", "program": "The DFT code and BoltzTraP2 26.3.1", "known_error": "In our tests on 28 metals, its plasma frequencies missed the measured ones by 13% in the median and were mostly too high, most of all in the magnets Fe and FeSn, at 1.7 and 2.6 times the measured."}, "notes": ["BoltzTraP2 interpolated the bands from 2744 irreducible k-points. The sums over the Fermi surface are at 300 K, without spin–orbit coupling. The plasma frequency is Drude's, unscreened. All electrons are taken to have one mean free path λ, which isn't calculated. Correlations that make electrons heavier are left out.", "These are the figures of the magnetic order that is given, and can change much with that order.", "The remaining notes are on the crystal's structure and ground state.", "r²SCAN puts the magnetic metals Cr, Fe and Co too low in energy beside many of their compounds, so one that has been made can seem unstable, most of all where that element is among its competing phases.", "r²SCAN can give a metal moments that are too large, or that the real one lacks, and can choose the wrong order."], "structure": {"cell": {"a": 4.947, "b": 4.843, "c": 6.721}, "sites": [["Ta", "4e", 0, 0.25, 0.6296], ["Mn", "4c", 0.25, 0.25, 0.25], ["Co", "4a", 0, 0, 0]], "relaxed_in": "r²SCAN", "starting_structure": "a calculated one from the Alexandria database"}, "values": {"plasma_frequency_eV": 2.98, "rms_fermi_velocity_1e5_m_per_s": 2.64, "resistivity_times_mean_free_path_1e-16_ohm_m2": 15.7, "lowest_plasma_frequency_eV": 2.81, "highest_plasma_frequency_eV": 3.14, "resistivity_times_mean_free_path_along_best_axis_1e-16_ohm_m2": 14.2, "resistivity_times_mean_free_path_along_worst_axis_1e-16_ohm_m2": 17.1, "spin_polarisation_of_current_percent": -6}, "ground_state": {"method": "r²SCAN", "program": "dft", "energy_above_hull_meV_per_atom": 96, "magnetic_order": "ferromagnetic"}, "notes_on_the_results": {"notes": ["The plasma frequency is 3.14 eV along a, 2.97 along b and 2.81 along c, with a root mean square of 2.98.", "The resistivity times λ is 14.2 × 10⁻¹⁶ Ω m² along a, 16.1 along b and 17.1 along c, with a harmonic mean of 15.7.", "The mean plasma frequency is 2.04 eV for the majority spin and 2.17 eV for the minority spin, which add in squares. In these sums the two spins have 0.32 and 0.33 states per eV and atom, with root-mean-square velocities of 2.57 and 2.71 × 10⁵ m/s. With one relaxation time, the current's spin polarisation is 6%, in favour of the minority spin."]}, "run_times": {"this_property": ["r²SCAN single point with band energies, 11 runs (6 atoms, 10×10×10 k-mesh, spin-polarised): from 13 s (bands at 171 k-points) to 22 s (bands at 686 k-points) on 16 vCPUs (AMD EPYC), summing to 3.5 min.", "BoltzTraP2, band interpolation and Boltzmann transport, 4 runs (6 atoms): from 10 s (11 bands, 171 irreducible k-points) to 81 s (13 bands, 2,744 irreducible k-points) on 4 vCPUs (AMD EPYC), summing to 2.0 min.", "Together these used 64 vCPU-minutes."]}}